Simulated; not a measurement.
{"series": "Wet etching by peracetic acid, as an oxidant, with 3 further water molecules: M(OH)–H with two M′H₃ groups", "what_changes": "the elements M and M′", "about": "These values are gathered from the members' own records, and the series may have further members that aren't given here. A pair of members is compared in the methods that have both. The methods disagree on it if two put it in opposite orders, each by more than any stated margin, and it's otherwise too close to tell if one is within that margin. Signs are counted likewise. A percentage is null where the mean size is within the margin. Agreement between methods doesn't show that they're right.", "quantities": [{"quantity": "the free-energy barrier at 25 °C, in kJ/mol, as the largest rise from the separate reactants, their complex or an intermediate", "methods_and_checks": ["Each cluster is a free molecule, whose name gives the bond that breaks after a dash, or as atoms 1 and 2 of its SMILES, and one step's rate isn't a film's etch rate. The functionals' values are def2-TZVPD single points by PySCF 2.15.1, in SMD water unless another continuum is named, on B3LYP-D4's structures, which a learned potential proposed, and with B3LYP-D4's vibrations. Any CCSD(T) is Psi4 1.11's DLPNO, with MP2's correction to the basis limit and ωB97M-V's solvation. The separate reactants are the cluster alone, and the etchant with its waters, each at 1 mol/L but for water, which is pure. Every method's barrier is along the path whose top is the lowest found by ωB97M-V, though it may start from a minimum beside that path, and every method's highest free energy is on that same path, which needn't be the lowest by the other methods. These calculations missed their check against measurements. ωB97M-V's barriers are 13 kJ/mol (17%) off on average for molecules in water, and order 49 of 53 clearly different pairs rightly, but its differences are about as far off as the measured ones are large. Against films' etch rates it's 27 kJ/mol (30%) off for Si, Ge and their compounds, and 44 (54%) too low for metals' oxides. It orders only 24 of 35 clear pairs of films rightly, and wrongly makes nitride faster than silica in dilute HF, and Ge slower than Si in H₂O₂.", "In our oxidations by peroxides, ωB97M-V is on average 14 kJ/mol (about 12% of the barrier) above CCSD(T) at 100 highest saddles whose O–O is over 1.7 Å, by up to 49, but on average level with it at 292 shorter ones. So a barrier with a long O–O is probably too high, and its choice between two mechanisms with unlike O–O lengths is unreliable.", "The products' complex is the lowest oxidised form that was found, which may lie further steps beyond the last saddle."], "members": [{"member": "Si(SiH₃)₂(OH)–H", "note": "Oxidation in several steps.", "ωB97M-V": 97.9, "PBE0-D3(BJ)": 82.3, "LC-ωPBE-D3(BJ)": 113.4, "ωB97M-V in C-PCM": 106.1}, {"member": "Si(GeH₃)₂(OH)–H", "note": "Oxidation in several steps.", "ωB97M-V": 101.7, "PBE0-D3(BJ)": 84.4, "r²SCAN-D4": 57.5, "LC-ωPBE-D3(BJ)": 117.1, "ωB97M-V in C-PCM": 114.5}, {"member": "Ge(SiH₃)₂(OH)–H", "note": "Oxidation in one step. Its record lists a doubt.", "ωB97M-V": 126.6, "PBE0-D3(BJ)": 94.9, "r²SCAN-D4": 60.5, "LC-ωPBE-D3(BJ)": 147.4, "ωB97M-V in C-PCM": 132.0}, {"member": "Ge(GeH₃)₂(OH)–H", "note": "Oxidation in one step. Its record lists a doubt.", "ωB97M-V": 114.5, "PBE0-D3(BJ)": 85.2, "r²SCAN-D4": 52.8, "LC-ωPBE-D3(BJ)": 133.0, "ωB97M-V in C-PCM": 123.9}]}, {"quantity": "the path's highest free energy above the separate reactants at 25 °C, in kJ/mol", "methods_and_checks": ["Each cluster is a free molecule, whose name gives the bond that breaks after a dash, or as atoms 1 and 2 of its SMILES, and one step's rate isn't a film's etch rate. The functionals' values are def2-TZVPD single points by PySCF 2.15.1, in SMD water unless another continuum is named, on B3LYP-D4's structures, which a learned potential proposed, and with B3LYP-D4's vibrations. Any CCSD(T) is Psi4 1.11's DLPNO, with MP2's correction to the basis limit and ωB97M-V's solvation. The separate reactants are the cluster alone, and the etchant with its waters, each at 1 mol/L but for water, which is pure. Every method's barrier is along the path whose top is the lowest found by ωB97M-V, though it may start from a minimum beside that path, and every method's highest free energy is on that same path, which needn't be the lowest by the other methods. These calculations missed their check against measurements. ωB97M-V's barriers are 13 kJ/mol (17%) off on average for molecules in water, and order 49 of 53 clearly different pairs rightly, but its differences are about as far off as the measured ones are large. Against films' etch rates it's 27 kJ/mol (30%) off for Si, Ge and their compounds, and 44 (54%) too low for metals' oxides. It orders only 24 of 35 clear pairs of films rightly, and wrongly makes nitride faster than silica in dilute HF, and Ge slower than Si in H₂O₂.", "In our oxidations by peroxides, ωB97M-V is on average 14 kJ/mol (about 12% of the barrier) above CCSD(T) at 100 highest saddles whose O–O is over 1.7 Å, by up to 49, but on average level with it at 292 shorter ones. So a barrier with a long O–O is probably too high, and its choice between two mechanisms with unlike O–O lengths is unreliable.", "The products' complex is the lowest oxidised form that was found, which may lie further steps beyond the last saddle."], "members": [{"member": "Si(SiH₃)₂(OH)–H", "ωB97M-V": 97.9, "PBE0-D3(BJ)": 82.3, "LC-ωPBE-D3(BJ)": 113.4, "ωB97M-V in C-PCM": 106.1}, {"member": "Si(GeH₃)₂(OH)–H", "ωB97M-V": 101.7, "PBE0-D3(BJ)": 84.4, "r²SCAN-D4": 57.5, "LC-ωPBE-D3(BJ)": 117.1, "ωB97M-V in C-PCM": 114.5}, {"member": "Ge(SiH₃)₂(OH)–H", "ωB97M-V": 126.6, "PBE0-D3(BJ)": 94.9, "r²SCAN-D4": 60.5, "LC-ωPBE-D3(BJ)": 147.4, "ωB97M-V in C-PCM": 132.0}, {"member": "Ge(GeH₃)₂(OH)–H", "ωB97M-V": 114.5, "PBE0-D3(BJ)": 85.2, "r²SCAN-D4": 52.8, "LC-ωPBE-D3(BJ)": 133.0, "ωB97M-V in C-PCM": 123.9}]}, {"quantity": "the free energy of the whole reaction with the neutral reagent, between separate molecules with no explicit water at 25 °C, in kJ/mol", "methods_and_checks": ["Each cluster is a free molecule, whose name gives the bond that breaks after a dash, or as atoms 1 and 2 of its SMILES, and one step's rate isn't a film's etch rate. The functionals' values are def2-TZVPD single points by PySCF 2.15.1, in SMD water unless another continuum is named, on B3LYP-D4's structures, which a learned potential proposed, and with B3LYP-D4's vibrations. Any CCSD(T) is Psi4 1.11's DLPNO, with MP2's correction to the basis limit and ωB97M-V's solvation. The separate reactants are the cluster alone, and the etchant with its waters, each at 1 mol/L but for water, which is pure.", "Against eight measured equilibria, ωB97M-V's net reactions are 28 kJ/mol (109%) too favourable for the four in which HF replaces a borate's OH, and 6 (47%) off on average for the rest."], "members": [{"member": "Si(SiH₃)₂(OH)–H", "ωB97M-V": -434.4, "PBE0-D3(BJ)": -424.0, "r²SCAN-D4": -419.8, "LC-ωPBE-D3(BJ)": -435.6, "CCSD(T)": -442.3, "ωB97M-V in C-PCM": -430.1}, {"member": "Si(GeH₃)₂(OH)–H", "ωB97M-V": -437.0, "PBE0-D3(BJ)": -426.4, "r²SCAN-D4": -422.3, "LC-ωPBE-D3(BJ)": -438.2, "CCSD(T)": -444.6, "ωB97M-V in C-PCM": -432.6}, {"member": "Ge(SiH₃)₂(OH)–H", "ωB97M-V": -376.1, "PBE0-D3(BJ)": -367.6, "r²SCAN-D4": -363.1, "LC-ωPBE-D3(BJ)": -377.2, "CCSD(T)": -383.3, "ωB97M-V in C-PCM": -369.6}, {"member": "Ge(GeH₃)₂(OH)–H", "ωB97M-V": -379.5, "PBE0-D3(BJ)": -370.9, "r²SCAN-D4": -366.3, "LC-ωPBE-D3(BJ)": -380.5, "CCSD(T)": -386.0, "ωB97M-V in C-PCM": -369.7}], "agreement": {"margin": 4.0, "all methods": {"on_each_member's_sign": {"agree": 4, "disagree": 0}, "on_each_pair's_order": {"agree": 4, "disagree": 0, "too_close_to_tell": 2}}, "PBE0-D3(BJ) against ωB97M-V": {"on_each_member's_sign": {"agree": 4, "disagree": 0}, "on_each_pair's_order": {"agree": 4, "disagree": 0, "too_close_to_tell": 2}, "mean_difference": 9.53, "mean_absolute_difference_as_percent_of_the_mean_size": 2.3, "mean_absolute_difference_in_changes_between_members_as_percent_of_their_mean_size": 3.4}, "r²SCAN-D4 against ωB97M-V": {"on_each_member's_sign": {"agree": 4, "disagree": 0}, "on_each_pair's_order": {"agree": 4, "disagree": 0, "too_close_to_tell": 2}, "mean_difference": 13.9, "mean_absolute_difference_as_percent_of_the_mean_size": 3.4, "mean_absolute_difference_in_changes_between_members_as_percent_of_their_mean_size": 2.7}, "LC-ωPBE-D3(BJ) against ωB97M-V": {"on_each_member's_sign": {"agree": 4, "disagree": 0}, "on_each_pair's_order": {"agree": 4, "disagree": 0, "too_close_to_tell": 2}, "mean_difference": -1.12, "mean_absolute_difference_as_percent_of_the_mean_size": 0.3, "mean_absolute_difference_in_changes_between_members_as_percent_of_their_mean_size": 0.3}, "CCSD(T) against ωB97M-V": {"on_each_member's_sign": {"agree": 4, "disagree": 0}, "on_each_pair's_order": {"agree": 4, "disagree": 0, "too_close_to_tell": 2}, "mean_difference": -7.3, "mean_absolute_difference_as_percent_of_the_mean_size": 1.8, "mean_absolute_difference_in_changes_between_members_as_percent_of_their_mean_size": 1.9}, "ωB97M-V in C-PCM against ωB97M-V": {"on_each_member's_sign": {"agree": 4, "disagree": 0}, "on_each_pair's_order": {"agree": 4, "disagree": 0, "too_close_to_tell": 2}, "mean_difference": 6.25, "mean_absolute_difference_as_percent_of_the_mean_size": 1.5, "mean_absolute_difference_in_changes_between_members_as_percent_of_their_mean_size": 7.8}}}]}